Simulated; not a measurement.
{"formula": "Y4CO", "space_group": "P2/m", "property": "orbital make-up of the electronic states", "method": {"name": "r²SCAN+rVV10, with Löwdin's projections of the states", "program": "our DFT code", "known_error": "In our tests on 61 crystals, our DFT code and VASP agreed within 0.05 eV on a centre and 1 point on a share nine times in ten, but another choice of orbitals often changes a share by 10 to 60% of itself, and typically moves a centre by 0.1 eV, or by 0.3 for an early metal's d and 0.7 for a metal's p."}, "notes": ["Our DFT code projects the states on free atoms' orbitals, made orthogonal by Löwdin's method, and our own script averages over energy, so counts and shares are approximate.", "A shell's centre is the mean energy of the middle 80% of its filled states, over all its element's atoms, and its marks are the means around their 10% and 90% points. Its count includes its share of the bonds, so a formally empty shell has one too.", "What a shell has below the lowest energy that is counted, as in the 2s bands of N, O and F, is left out, so its count can be short.", "Energies are from the Fermi level, and states are counted down to −12 eV. A shell may have gaps between its marks, so its centre is a mean and needn't be a level. Weight in a distant band can pull a mark far out, and the centre too.", "Densities of states are of both spins, and are converged to about 5%, except beside narrow peaks and in dips. Those at the Fermi level are averaged over about 0.1 eV, so beside a steep edge they take in its tail.", "The rest of the states lies in shells that aren't named, such as most elements' outer s, or in no orbital, as between the atoms. Most metals' empty p shells aren't projected on, so their neighbours' counts and shares take in part of that weight.", "The d shell of Y is wide enough to take in part of the neighbours' states, so its weight in the filled states and at the Fermi level can be too high."], "caution": "The crystal's structure or ground state is in some doubt; see the notes after the results.", "structure": {"cell": {"a": 5.911, "b": 3.563, "c": 6.101, "beta": 90.13}, "sites": [["Y", "2m", 0.2293, 0, 0.6681], ["Y", "2n", 0.2314, 0.5, 0.1675], ["C", "1a", 0, 0, 0], ["O", "1f", 0, 0.5, 0.5]], "relaxed_in": "r²SCAN+rVV10", "starting_structure": "a calculated one from the Alexandria database"}, "values": {"filled_shells": {"Y 4d": {"electrons_per_atom": 1.9, "centre_eV": -1.84, "lower_mark_eV": -6.6, "upper_mark_eV": -0.2}, "C 2p": {"electrons_per_atom": 3.3, "centre_eV": -2.26, "lower_mark_eV": -3.1, "upper_mark_eV": -1.2}, "O 2p": {"electrons_per_atom": 4.9, "centre_eV": -5.79, "lower_mark_eV": -6.0, "upper_mark_eV": -5.2}}, "states_at_the_fermi_level_per_eV_per_atom": 0.66, "mean_states_per_eV_per_atom_in_ranges_from_the_fermi_level": {"−1.5 to 0 eV": 0.64, "−0.3 to 0 eV": 0.7, "0 to 0.3 eV": 0.56, "0 to 1.5 eV": 0.61}, "shares_at_the_fermi_level_percent": {"Y 4d": 90, "C 2p": 3, "O 2p": 1, "the rest": 7}, "states_at_the_fermi_level_per_eV_per_atom_of_its_element": {"Y 4d": 0.89, "C 2p": 0.11, "O 2p": 0.038}}, "ground_state": {"method": "r²SCAN+rVV10", "program": "our DFT code", "energy_above_hull_meV_per_atom": 70, "magnetic_order": "antiferromagnetic"}, "notes_on_the_results": {"notes": ["Within 1.5 eV of the Fermi level the density of states, per eV and atom and averaged over about 0.1 eV, is highest (0.94) at +1.00 eV. It stays above half of that from +0.73 to +1.43 eV. Within 1.5 eV of the Fermi level it is lowest (0.31) at +0.55 eV.", "The remaining notes are on the crystal's structure and ground state.", "Only some starts reach its moments, and DFT often gives such a metal moments that the real one lacks, so this one's may not be real."]}, "run_times": {"this_property": ["Our DFT code, r²SCAN+rVV10 single point with density of states (6 atoms, 360 k-points, 2,178-point k-mesh for the density of states, spin-polarised): 77 s on 16 vCPUs (AMD EPYC)."]}}